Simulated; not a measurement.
{"formula": "Fe2Co2Ge", "space_group": "R-3m", "property": "relaxed structure and formation energy", "method": {"name": "r²SCAN", "program": "dft", "known_error": "On magnetic metals in our tests, it missed measured formation enthalpies by 0.08 eV per atom and volumes by 2% on average. Its competing phases and elements may have used one too. Put on one zero, their energies agreed within 0.13 meV per atom in nine of ten, but about one magnetic run in fifty ended in another state."}, "notes": ["A learned potential took the relaxation's first steps, and DFT finished it. No distortion of lower symmetry was looked for, except any that an order of spins or orbitals brings, so the crystal may be unstable against one.", "The hull is built from a list of measured and predicted phases of these elements, in the same method. Most of those were relaxed by a learned potential and then loosely by DFT, which in a few left the potential's cell as it was.", "In our tests the cohesive energies of 22 transition metals missed by 0.4 eV per atom on average, and a compound carries its elements' errors in proportion.", "The states at the Fermi level are averaged over about 0.1 eV.", "The formation energy is relative to ferromagnetic bcc Fe, ferromagnetic fcc Co (lower in r²SCAN than its usual form) and diamond Ge.", "Our list of phases has no other structure of this formula, so none was compared.", "r²SCAN puts the magnetic metals Cr, Fe and Co too low in energy beside many of their compounds, so one that has been made can seem unstable, most of all where that element is among its competing phases. In our tests, the formation energies of CoSb, Co₂P, Zr₂Co, HfCo₂, FeGe, FeSi and Cr₃Si lay about 0.1 to 0.2 eV per atom above measured ones, but those of Pt's alloys with Cr or Fe (CrPt₃, FePt, FePt₃ and Fe₃Pt) lay about as far below.", "r²SCAN can give a metal moments that are too large, or that the real one lacks, and can choose the wrong order."], "values": {"formation_energy_eV_per_atom": -0.129, "energy_above_hull_meV_per_atom": 54, "cohesive_energy_eV_per_atom": 4.66, "band_gap_eV": 0.0, "states_at_fermi_level_per_eV_per_atom": 0.44, "unenhanced_sommerfeld_coefficient_mJ_per_K2_per_mol_of_atoms": 1.03, "density_g_per_cm3": 8.63, "volume_Å3_per_atom": 11.62, "magnetic_order": "ferromagnetic", "kind_of_order_is_decided_in_this_method": true, "net_moment_μB_per_formula_unit": 8.59, "dimensions_of_bonding": 3, "is_polar": false, "nearest_neighbours_Å": {"Fe–Co": 2.44, "Co–Ge": 2.46}, "neighbours": {"Fe": "7 Co (3 at 2.44, 1 at 2.47 and 3 at 2.88 Å), 3 Fe at 2.49 Å and 4 Ge (1 at 2.56 and 3 at 2.83 Å)", "Co": "7 Fe (3 at 2.44, 1 at 2.47 and 3 at 2.88 Å), 3 Ge at 2.46 Å and 4 Co (1 at 2.49 and 3 at 2.87 Å)", "Ge": "6 Co at 2.46 Å and 8 Fe (2 at 2.56 and 6 at 2.83 Å)"}, "lowest_mixture_of_other_formulas": [{"formula": "Co2FeGe", "space_group": "Fm-3m", "share_of_atoms": 0.625, "formation_energy_eV_per_atom": -0.205, "structure_is_from": "the Materials Project"}, {"formula": "Fe9Co7", "space_group": "Pm-3m", "share_of_atoms": 0.2, "formation_energy_eV_per_atom": -0.205, "structure_is_from": "the Materials Project"}, {"formula": "Fe3Ge", "space_group": "Pm-3m", "share_of_atoms": 0.175, "formation_energy_eV_per_atom": -0.075, "structure_is_from": "the Materials Project"}], "energy_above_that_mixture_meV_per_atom": 54}, "structure": {"cell": {"a": 4.004, "c": 12.559}, "sites": [["Fe", "6c", 0, 0, 0.2039], ["Co", "6c", 0, 0, 0.4009], ["Ge", "3a", 0, 0, 0]], "relaxed_in": "r²SCAN", "before_relaxation": {"source": "a calculated one from the Alexandria database", "space_group": "R-3m", "cell": {"a": 4.013, "c": 12.574}, "sites": [["Fe", "6c", 0, 0, 0.2003], ["Co", "6c", 0, 0, 0.3992], ["Ge", "3a", 0, 0, 0]]}}, "notes_on_the_results": {"notes": ["The relaxed crystal is itself among the listed phases, one from Alexandria."]}, "run_times": {"relaxation_and_ground_state": ["The learned potential PET-OMat, first guess at the structure, which DFT may not use (5 atoms): 7 s on 4 vCPUs (Intel Xeon).", "r²SCAN single point, 10 runs: from 6 s (5 atoms, 675 k-points, light settings) to 15 s (5 atoms, 1,600 k-points, spin-polarised) on 4 vCPUs (AMD EPYC), summing to 1.8 min.", "r²SCAN single point, 9 runs (spin-polarised): from 7 s (10 atoms, 350 k-points, light settings) to 31 s (20 atoms, 360 k-points) on 16 vCPUs (AMD EPYC), summing to 1.9 min.", "r²SCAN relaxation, 6 runs (spin-polarised): from 9 s (5 atoms, 1,600 k-points, 4 steps) to 41 s (20 atoms, 168 k-points, 7 steps) on 16 vCPUs (AMD EPYC), summing to 2.1 min.", "r²SCAN single point, 3 runs (spin-polarised, light settings): from 29 s (5 atoms, 675 k-points) to 37 s (10 atoms, 392 k-points) on 4 vCPUs (AMD EPYC), summing to 99 s.", "r²SCAN single point, 3 runs (10 atoms, spin-polarised, light settings): from 80 s (392 k-points) to 3.5 min (350 k-points) on 16 vCPUs (AMD EPYC), summing to 8.2 min.", "r²SCAN single point, with its SCF unconverged (10 atoms, 392 k-points, spin-polarised, light settings): 2.1 min on 4 vCPUs (AMD EPYC).", "r²SCAN single point with band energies (5 atoms, 1,600 k-points, bands at 366 k-points, spin-polarised): 11 s on 16 vCPUs (AMD EPYC).", "Together these used 3.7 vCPU-hours."]}}